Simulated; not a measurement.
{"formula": "C9H16O4", "space_group": "C2/c", "property": "effective masses", "method": {"name": "r²SCAN+rVV10 without spin–orbit coupling or phonons, as the bare bands' conductivity masses, averaged over each edge's carriers at 300 K", "program": "The DFT code and BoltzTraP2 26.3.1"}, "notes": ["A carrier's mass is the harmonic mean over directions.", "The distance to the next band is the least at one k-point, among the states within 0.1 eV of the edge.", "Values are capped at 50 mₑ. A heavier mass is only rough, and the interpolation's noise can make it far too light.", "Coordinates of k are in the reciprocal axes of the conventional cell.", "The remaining notes are on the crystal's structure and ground state.", "In a crystal of molecules, the gap in r²SCAN+rVV10 was typically 35 to 45% narrower than by G₀W₀ in our tests."], "caution": "Some of these results are doubtful; see the notes after them.", "values": {"electron_mass_mₑ": 7.5, "electron_masses_by_direction_mₑ": {"along b": 3.7, "along c": 8.3, "normal to the bc plane": "over 50"}, "electron_density_of_states_mass_mₑ": 9.5, "effective_density_of_conduction_states_at_300_K_per_cm3": 7.3e+20, "conduction_bottom_at": "near k = (1, 0.38, 0)", "distance_to_the_next_conduction_band_eV": 0.0, "hole_mass_mₑ": 4.4, "hole_masses_by_direction_mₑ": {"at 19° from a": 2.2, "along b": 4.6, "at 19° from the normal to the ab plane": "over 50"}, "hole_density_of_states_mass_mₑ": 8.2, "effective_density_of_valence_states_at_300_K_per_cm3": 5.9e+20, "valence_top_at": "near k = (0, 0.5, 0)", "distance_to_the_next_valence_band_eV": 0.0}, "structure": {"cell": {"a": 22.566, "b": 4.595, "c": 9.306, "beta": 112.2}, "sites": [["C", "4e", 0, 0.1922, 0.25], ["C", "8f", 0.049, 0.0062, 0.2159], ["C", "8f", 0.0983, 0.1783, 0.1756], ["C", "8f", 0.1474, 0.0254, 0.6541], ["C", "8f", 0.1925, 0.108, 0.0898], ["H", "8f", 0.0246, 0.3366, 0.3487], ["H", "8f", 0.0239, 0.1428, 0.6198], ["H", "8f", 0.0737, 0.1339, 0.8161], ["H", "8f", 0.0746, 0.3046, 0.0694], ["H", "8f", 0.1223, 0.3362, 0.2674], ["H", "8f", 0.1237, 0.2023, 0.5734], ["H", "8f", 0.1756, 0.1356, 0.7621], ["H", "8f", 0.2296, 0.4659, 0.9429], ["O", "8f", 0.1817, 0.3382, 0.0166], ["O", "8f", 0.2435, 0.052, 0.6123]], "relaxed_in": "r²SCAN+rVV10", "starting_structure": "a measured one from the Crystallography Open Database"}, "ground_state": {"method": "r²SCAN+rVV10", "program": "dft", "energy_above_hull_meV_per_atom": 82, "magnetic_order": "none"}, "notes_on_the_results": {"notes": ["Electrons, whose edge lies at a point near k = (1, 0.38, 0): 3.70 mₑ along b, 8.30 along c and 94 normal to the bc plane, with a harmonic mean of 7.47. Their density-of-states mass, with all bands and valleys, is 9.50 mₑ. At the edge's own wavevector, the next band lies 0.13 eV higher. Among the states within 0.1 eV of the edge, that vertical distance falls to zero.", "Holes, whose edge lies at a point near k = (0, 0.5, 0): 2.19 mₑ at 19° from a, 4.57 along b and 91 at 19° from the normal to the ab plane, with a harmonic mean of 4.37. Their density-of-states mass, with all bands and valleys, is 8.21 mₑ. At the edge's own wavevector, the next band lies 0.07 eV lower. Among the states within 0.1 eV of the edge, that vertical distance falls to zero.", "A check of the slopes at some points suggests that the interpolation makes the holes about 11% too heavy.", "The remaining notes are on the crystal's structure and ground state.", "Its volume ends 7% smaller than in the measured structure from which it began. The calculation leaves out thermal and zero-point expansion."], "on_the_method": {"known_error": "We have no test on crystals of molecules or on bands as narrow as its electrons' and holes', whose masses depend strongly on the functional, and whose real carriers often hop as small polarons."}}, "run_times": {"this_property": ["r²SCAN+rVV10 single point with band energies, 6 runs (58 atoms, 24 k-points): from 7 s (bands at 2 k-points) to 48 s (bands at 320 k-points) on 16 vCPUs, summing to 2.5 min.", "BoltzTraP2, band interpolation and Boltzmann transport (58 atoms, 8 bands, 516 irreducible k-points): 5 s on 4 vCPUs (AMD EPYC).", "Together these used 40 vCPU-minutes."]}}